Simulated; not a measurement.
{"series": "A free film of a compound in the phase monoclinic (P2₁/c) with (100) faces, 6 layers of cations thick, at its crystal's own lattice, with 1 × (NH3 taken up) on each face of the cell", "what_changes": "the compound", "about": "These values are gathered from the members' own records, and the series may have further members that aren't given here. A pair of members is compared in the methods that have both. The methods disagree on it if two put it in opposite orders, each by more than any stated margin, and it's otherwise too close to tell if one is within that margin. Signs are counted likewise. A percentage is null where the mean size is within the margin. Agreement between methods doesn't show that they're right.", "quantities": [{"quantity": "the mean surface energy of its two faces, against free NH3 at 0 K, in J/m²", "methods_and_checks": ["Single points, in VASP unless another code is named, on r²SCAN+rVV10 structures that the learned potential PET-MAD searched, at 0 K with static nuclei. One-shot HSE06 is HSE06's energy and levels on r²SCAN+rVV10's orbitals, without self-consistency. r²SCAN+rVV10's adsorption energies of water, with no vibrations, against 10 heats measured on oxides' powders: 39% off on average (our mark is 25%), and 10 are too large in size; the changes between them are 59% off (mark 50%), and 26 of 33 go the right way. This missed our marks. r²SCAN+rVV10's adsorption energies of water and ammonia, with no vibrations, against 6 from thermal desorption off single faces of TiO2 and MgO: 24% off on average (our mark is 25%), and 5 are too large in size; the changes between them are 40% off (mark 50%), and 6 of 6 go the right way. This met our marks. r²SCAN+rVV10's surface energies with water, against 7 measured on powders: 62% off on average (our mark is 25%), and 0 are too large in size; the changes between them are 92% off (mark 50%), and 13 of 17 go the right way. This missed our marks. A search with twice the effort, from another seed, found a lower form, by over 0.02 J/m², in 3 of 34 films with an ending or moved ions that keep their phase. The largest gain was 0.09 J/m², or 8% of their mean surface energy. The records give the forms so found, but a film with no such start may have missed as much."], "members": [{"member": "HfO2", "r²SCAN+rVV10": 1.149, "r²SCAN": 1.015, "PBEsol": 0.868, "LDA": 0.868, "one-shot HSE06": 0.97, "HSE06": 0.963}, {"member": "ZrO2", "r²SCAN+rVV10": 1.019, "r²SCAN": 0.894, "PBEsol": 0.762, "LDA": 0.776, "one-shot HSE06": 0.866, "HSE06": 0.862}, {"member": "Hf0.5Zr0.5O2", "r²SCAN+rVV10": 1.077, "r²SCAN": 0.948, "PBEsol": 0.807, "LDA": 0.815, "one-shot HSE06": 0.915, "HSE06": 0.91}], "agreement": {"margin": 0.02, "all methods": {"on_each_member's_sign": {"agree": 3, "disagree": 0}, "on_each_pair's_order": {"agree": 3, "disagree": 0}}, "r²SCAN against r²SCAN+rVV10": {"on_each_member's_sign": {"agree": 3, "disagree": 0}, "on_each_pair's_order": {"agree": 3, "disagree": 0}, "mean_difference": -0.129, "mean_absolute_difference_as_percent_of_the_mean_size": 12.0, "mean_absolute_difference_in_changes_between_members_as_percent_of_their_mean_size": 6.9}, "PBEsol against r²SCAN+rVV10": {"on_each_member's_sign": {"agree": 3, "disagree": 0}, "on_each_pair's_order": {"agree": 3, "disagree": 0}, "mean_difference": -0.269, "mean_absolute_difference_as_percent_of_the_mean_size": 24.9, "mean_absolute_difference_in_changes_between_members_as_percent_of_their_mean_size": 18.5}, "LDA against r²SCAN+rVV10": {"on_each_member's_sign": {"agree": 3, "disagree": 0}, "on_each_pair's_order": {"agree": 3, "disagree": 0}, "mean_difference": -0.262, "mean_absolute_difference_as_percent_of_the_mean_size": 24.2, "mean_absolute_difference_in_changes_between_members_as_percent_of_their_mean_size": 29.2}, "one-shot HSE06 against r²SCAN+rVV10": {"on_each_member's_sign": {"agree": 3, "disagree": 0}, "on_each_pair's_order": {"agree": 3, "disagree": 0}, "mean_difference": -0.165, "mean_absolute_difference_as_percent_of_the_mean_size": 15.2, "mean_absolute_difference_in_changes_between_members_as_percent_of_their_mean_size": 20.0}, "HSE06 against r²SCAN+rVV10": {"on_each_member's_sign": {"agree": 3, "disagree": 0}, "on_each_pair's_order": {"agree": 3, "disagree": 0}, "mean_difference": -0.17, "mean_absolute_difference_as_percent_of_the_mean_size": 15.7, "mean_absolute_difference_in_changes_between_members_as_percent_of_their_mean_size": 22.3}}}, {"quantity": "the film's energy over the compound's usual crystal, against free NH3 at 0 K, in meV per cation", "methods_and_checks": ["Single points, in VASP unless another code is named, on r²SCAN+rVV10 structures that the learned potential PET-MAD searched, at 0 K with static nuclei. One-shot HSE06 is HSE06's energy and levels on r²SCAN+rVV10's orbitals, without self-consistency. r²SCAN+rVV10's adsorption energies of water, with no vibrations, against 10 heats measured on oxides' powders: 39% off on average (our mark is 25%), and 10 are too large in size; the changes between them are 59% off (mark 50%), and 26 of 33 go the right way. This missed our marks. r²SCAN+rVV10's adsorption energies of water and ammonia, with no vibrations, against 6 from thermal desorption off single faces of TiO2 and MgO: 24% off on average (our mark is 25%), and 5 are too large in size; the changes between them are 40% off (mark 50%), and 6 of 6 go the right way. This met our marks. r²SCAN+rVV10's surface energies with water, against 7 measured on powders: 62% off on average (our mark is 25%), and 0 are too large in size; the changes between them are 92% off (mark 50%), and 13 of 17 go the right way. This missed our marks. A search with twice the effort, from another seed, found a lower form, by over 0.02 J/m², in 3 of 34 films with an ending or moved ions that keep their phase. The largest gain was 0.09 J/m², or 8% of their mean surface energy. The records give the forms so found, but a film with no such start may have missed as much."], "members": [{"member": "HfO2", "r²SCAN+rVV10": 325.3, "r²SCAN": 287.2, "PBEsol": 245.6, "LDA": 245.7, "one-shot HSE06": 274.4, "HSE06": 272.5}, {"member": "ZrO2", "r²SCAN+rVV10": 293.6, "r²SCAN": 257.6, "PBEsol": 219.5, "LDA": 223.5, "one-shot HSE06": 249.5, "HSE06": 248.3}, {"member": "Hf0.5Zr0.5O2", "r²SCAN+rVV10": 307.3, "r²SCAN": 270.5, "PBEsol": 230.3, "LDA": 232.6, "one-shot HSE06": 261.1, "HSE06": 259.7}], "agreement": {"margin": 3.0, "all methods": {"on_each_member's_sign": {"agree": 3, "disagree": 0}, "on_each_pair's_order": {"agree": 3, "disagree": 0}}, "r²SCAN against r²SCAN+rVV10": {"on_each_member's_sign": {"agree": 3, "disagree": 0}, "on_each_pair's_order": {"agree": 3, "disagree": 0}, "mean_difference": -37.0, "mean_absolute_difference_as_percent_of_the_mean_size": 12.0, "mean_absolute_difference_in_changes_between_members_as_percent_of_their_mean_size": 6.6}, "PBEsol against r²SCAN+rVV10": {"on_each_member's_sign": {"agree": 3, "disagree": 0}, "on_each_pair's_order": {"agree": 3, "disagree": 0}, "mean_difference": -76.9, "mean_absolute_difference_as_percent_of_the_mean_size": 24.9, "mean_absolute_difference_in_changes_between_members_as_percent_of_their_mean_size": 17.7}, "LDA against r²SCAN+rVV10": {"on_each_member's_sign": {"agree": 3, "disagree": 0}, "on_each_pair's_order": {"agree": 3, "disagree": 0}, "mean_difference": -74.8, "mean_absolute_difference_as_percent_of_the_mean_size": 24.2, "mean_absolute_difference_in_changes_between_members_as_percent_of_their_mean_size": 30.0}, "one-shot HSE06 against r²SCAN+rVV10": {"on_each_member's_sign": {"agree": 3, "disagree": 0}, "on_each_pair's_order": {"agree": 3, "disagree": 0}, "mean_difference": -47.1, "mean_absolute_difference_as_percent_of_the_mean_size": 15.2, "mean_absolute_difference_in_changes_between_members_as_percent_of_their_mean_size": 21.5}, "HSE06 against r²SCAN+rVV10": {"on_each_member's_sign": {"agree": 3, "disagree": 0}, "on_each_pair's_order": {"agree": 3, "disagree": 0}, "mean_difference": -48.6, "mean_absolute_difference_as_percent_of_the_mean_size": 15.7, "mean_absolute_difference_in_changes_between_members_as_percent_of_their_mean_size": 23.7}}}, {"quantity": "the film's gap, in eV", "methods_and_checks": ["Single points, in VASP unless another code is named, on r²SCAN+rVV10 structures that the learned potential PET-MAD searched, at 0 K with static nuclei. One-shot HSE06 is HSE06's energy and levels on r²SCAN+rVV10's orbitals, without self-consistency. The crystals' ionisation energies in HSE06, one-shot or self-consistent, against 9 from photoemission on oxides and GaN: 7% off on average (our mark is 10%), and 3 are too large in size; the changes between them are 71% off (mark 50%), and 24 of 27 go the right way. This missed our marks. A search with twice the effort, from another seed, found a lower form, by over 0.02 J/m², in 3 of 34 films with an ending or moved ions that keep their phase. The largest gain was 0.09 J/m², or 8% of their mean surface energy. The records give the forms so found, but a film with no such start may have missed as much. With hydrogen on the faces, the levels depend on which of several nearly tied arrangements is lowest. In 33 of our first 94 watered films with several forms, those within 0.1 eV of each other differed by over 0.5 eV in the vacuum's step, and by up to 1.9 eV, or 30% of an ionisation energy. One-shot gaps are wider than self-consistent ones by 10% in TiO2, 32% in CeO2, and within 5% of them in our other compounds that had both."], "members": [{"member": "HfO2", "r²SCAN+rVV10": 4.15, "one-shot HSE06": 5.33, "HSE06": 5.17}, {"member": "ZrO2", "r²SCAN+rVV10": 3.9, "one-shot HSE06": 5.07, "HSE06": 4.96}, {"member": "Hf0.5Zr0.5O2", "r²SCAN+rVV10": 4.0, "one-shot HSE06": 5.18, "HSE06": 5.06}], "agreement": {"margin": 0.05, "all methods": {"on_each_member's_sign": {"agree": 3, "disagree": 0}, "on_each_pair's_order": {"agree": 3, "disagree": 0}}, "one-shot HSE06 against r²SCAN+rVV10": {"on_each_member's_sign": {"agree": 3, "disagree": 0}, "on_each_pair's_order": {"agree": 3, "disagree": 0}, "mean_difference": 1.18, "mean_absolute_difference_as_percent_of_the_mean_size": 29.3, "mean_absolute_difference_in_changes_between_members_as_percent_of_their_mean_size": 4.0}, "HSE06 against r²SCAN+rVV10": {"on_each_member's_sign": {"agree": 3, "disagree": 0}, "on_each_pair's_order": {"agree": 3, "disagree": 0}, "mean_difference": 1.05, "mean_absolute_difference_as_percent_of_the_mean_size": 26.1, "mean_absolute_difference_in_changes_between_members_as_percent_of_their_mean_size": 16.0}}}, {"quantity": "the crystal's ionisation energy through the film's faces, as their mean, in eV", "methods_and_checks": ["Single points, in VASP unless another code is named, on r²SCAN+rVV10 structures that the learned potential PET-MAD searched, at 0 K with static nuclei. One-shot HSE06 is HSE06's energy and levels on r²SCAN+rVV10's orbitals, without self-consistency. The crystals' ionisation energies in HSE06, one-shot or self-consistent, against 9 from photoemission on oxides and GaN: 7% off on average (our mark is 10%), and 3 are too large in size; the changes between them are 71% off (mark 50%), and 24 of 27 go the right way. This missed our marks. A search with twice the effort, from another seed, found a lower form, by over 0.02 J/m², in 3 of 34 films with an ending or moved ions that keep their phase. The largest gain was 0.09 J/m², or 8% of their mean surface energy. The records give the forms so found, but a film with no such start may have missed as much. With hydrogen on the faces, the levels depend on which of several nearly tied arrangements is lowest. In 33 of our first 94 watered films with several forms, those within 0.1 eV of each other differed by over 0.5 eV in the vacuum's step, and by up to 1.9 eV, or 30% of an ionisation energy. One-shot gaps are wider than self-consistent ones by 10% in TiO2, 32% in CeO2, and within 5% of them in our other compounds that had both."], "members": [{"member": "HfO2", "r²SCAN+rVV10": 5.85, "one-shot HSE06": 6.59, "HSE06": 6.56}, {"member": "ZrO2", "r²SCAN+rVV10": 5.83, "one-shot HSE06": 6.57, "HSE06": 6.56}, {"member": "Hf0.5Zr0.5O2", "r²SCAN+rVV10": 5.82, "one-shot HSE06": 6.56, "HSE06": 6.53}], "agreement": {"margin": 0.05, "all methods": {"on_each_member's_sign": {"agree": 3, "disagree": 0}, "on_each_pair's_order": {"agree": 0, "disagree": 0, "too_close_to_tell": 3}}, "one-shot HSE06 against r²SCAN+rVV10": {"on_each_member's_sign": {"agree": 3, "disagree": 0}, "on_each_pair's_order": {"agree": 0, "disagree": 0, "too_close_to_tell": 3}, "mean_difference": 0.74, "mean_absolute_difference_as_percent_of_the_mean_size": 12.7, "mean_absolute_difference_in_changes_between_members_as_percent_of_their_mean_size": null}, "HSE06 against r²SCAN+rVV10": {"on_each_member's_sign": {"agree": 3, "disagree": 0}, "on_each_pair's_order": {"agree": 0, "disagree": 0, "too_close_to_tell": 3}, "mean_difference": 0.717, "mean_absolute_difference_as_percent_of_the_mean_size": 12.3, "mean_absolute_difference_in_changes_between_members_as_percent_of_their_mean_size": null}}}, {"quantity": "the energy of the change from the bare film, against free NH3 at 0 K, in eV for each (NH3 taken up)", "methods_and_checks": ["Single points, in VASP unless another code is named, on r²SCAN+rVV10 structures that the learned potential PET-MAD searched, at 0 K with static nuclei. One-shot HSE06 is HSE06's energy and levels on r²SCAN+rVV10's orbitals, without self-consistency. r²SCAN+rVV10's adsorption energies of water, with no vibrations, against 10 heats measured on oxides' powders: 39% off on average (our mark is 25%), and 10 are too large in size; the changes between them are 59% off (mark 50%), and 26 of 33 go the right way. This missed our marks. r²SCAN+rVV10's adsorption energies of water and ammonia, with no vibrations, against 6 from thermal desorption off single faces of TiO2 and MgO: 24% off on average (our mark is 25%), and 5 are too large in size; the changes between them are 40% off (mark 50%), and 6 of 6 go the right way. This met our marks. r²SCAN+rVV10's surface energies with water, against 7 measured on powders: 62% off on average (our mark is 25%), and 0 are too large in size; the changes between them are 92% off (mark 50%), and 13 of 17 go the right way. This missed our marks. A search with twice the effort, from another seed, found a lower form, by over 0.02 J/m², in 3 of 34 films with an ending or moved ions that keep their phase. The largest gain was 0.09 J/m², or 8% of their mean surface energy. The records give the forms so found, but a film with no such start may have missed as much."], "members": [{"member": "HfO2", "r²SCAN+rVV10": -1.787, "r²SCAN": -1.613, "PBEsol": -1.608, "LDA": -1.981, "one-shot HSE06": -1.454, "HSE06": -1.458}, {"member": "ZrO2", "r²SCAN+rVV10": -1.61, "r²SCAN": -1.446, "PBEsol": -1.443, "LDA": -1.801, "one-shot HSE06": -1.315, "HSE06": -1.318}, {"member": "Hf0.5Zr0.5O2", "r²SCAN+rVV10": -1.691, "r²SCAN": -1.521, "PBEsol": -1.524, "LDA": -1.888, "one-shot HSE06": -1.375, "HSE06": -1.378}], "agreement": {"margin": 0.03, "all methods": {"on_each_member's_sign": {"agree": 3, "disagree": 0}, "on_each_pair's_order": {"agree": 3, "disagree": 0}}, "r²SCAN against r²SCAN+rVV10": {"on_each_member's_sign": {"agree": 3, "disagree": 0}, "on_each_pair's_order": {"agree": 3, "disagree": 0}, "mean_difference": 0.169, "mean_absolute_difference_as_percent_of_the_mean_size": 10.0, "mean_absolute_difference_in_changes_between_members_as_percent_of_their_mean_size": 5.6}, "PBEsol against r²SCAN+rVV10": {"on_each_member's_sign": {"agree": 3, "disagree": 0}, "on_each_pair's_order": {"agree": 3, "disagree": 0}, "mean_difference": 0.171, "mean_absolute_difference_as_percent_of_the_mean_size": 10.1, "mean_absolute_difference_in_changes_between_members_as_percent_of_their_mean_size": 6.8}, "LDA against r²SCAN+rVV10": {"on_each_member's_sign": {"agree": 3, "disagree": 0}, "on_each_pair's_order": {"agree": 3, "disagree": 0}, "mean_difference": -0.194, "mean_absolute_difference_as_percent_of_the_mean_size": 11.4, "mean_absolute_difference_in_changes_between_members_as_percent_of_their_mean_size": 3.4}, "one-shot HSE06 against r²SCAN+rVV10": {"on_each_member's_sign": {"agree": 3, "disagree": 0}, "on_each_pair's_order": {"agree": 3, "disagree": 0}, "mean_difference": 0.315, "mean_absolute_difference_as_percent_of_the_mean_size": 18.6, "mean_absolute_difference_in_changes_between_members_as_percent_of_their_mean_size": 21.5}, "HSE06 against r²SCAN+rVV10": {"on_each_member's_sign": {"agree": 3, "disagree": 0}, "on_each_pair's_order": {"agree": 3, "disagree": 0}, "mean_difference": 0.311, "mean_absolute_difference_as_percent_of_the_mean_size": 18.4, "mean_absolute_difference_in_changes_between_members_as_percent_of_their_mean_size": 20.9}}}, {"quantity": "the mean surface stress, in N/m", "methods_and_checks": ["Single points, in VASP unless another code is named, on r²SCAN+rVV10 structures that the learned potential PET-MAD searched, at 0 K with static nuclei. One-shot HSE06 is HSE06's energy and levels on r²SCAN+rVV10's orbitals, without self-consistency. It hasn't been checked against measurements. A search with twice the effort, from another seed, found a lower form, by over 0.02 J/m², in 3 of 34 films with an ending or moved ions that keep their phase. The largest gain was 0.09 J/m², or 8% of their mean surface energy. The records give the forms so found, but a film with no such start may have missed as much."], "members": [{"member": "HfO2", "r²SCAN+rVV10": -0.23}, {"member": "ZrO2", "r²SCAN+rVV10": -0.27}, {"member": "Hf0.5Zr0.5O2", "r²SCAN+rVV10": -0.15}]}]}